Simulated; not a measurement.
{"formula": "GdAgTe2", "space_group": "P-42_1m", "property": "altermagnetism and spin splitting", "method": {"name": "r²SCAN+rVV10", "program": "dft", "known_error": "Its classing of a given order agreed with a second analysis for all 137 antiferromagnets in our tests, so it is as sure as the calculated order and structure."}, "notes": ["These values belong to the calculated collinear order, which may well not be the real one, and another order would have others.", "The values leave out spin–orbit coupling.", "The remaining notes are on the crystal's structure and ground state.", "Without spin–orbit coupling, a narrow gap in r²SCAN+rVV10 of a compound of Sb, Te, Hg or Tl can be too wide as well as too narrow.", "r²SCAN+rVV10 can choose the wrong magnetic order, or give one to a crystal that really has none."], "structure": {"cell": {"a": 7.147, "c": 4.668}, "sites": [["Ag", "2a", 0, 0, 0], ["Gd", "2c", 0, 0.5, 0.1997], ["Te", "4e", 0.2029, 0.7029, 0.7136]], "relaxed_in": "r²SCAN+rVV10", "starting_structure": "a calculated one, made by putting other elements into a structure from the Materials Project or the Crystallography Open Database and relaxing it with the learned potential PET-OMat"}, "values": {"is_altermagnet": false, "largest_spin_moment_within_a_sphere_μB": 7.02, "best_other_order_less_best_altermagnet_meV_per_magnetic_atom": -1.4}, "ground_state": {"method": "r²SCAN+rVV10", "program": "dft", "energy_above_hull_meV_per_atom": 1, "magnetic_order": "antiferromagnetic"}, "notes_on_the_results": {"notes": ["In the calculated order, spins are opposed in all of the Gd–Gd pairs at 4.67 Å and in half at 5.39 Å. The real crystal's pattern can be another.", "It isn't an altermagnet, since a translation takes one spin's atoms to the other's, which makes the two spins' bands the same at every k-point. Of the orders that were searched, the best altermagnet lies 1.4 meV per Gd higher. That compares the best order of each sort on the structure and k-points of the search's rougher runs, and so leaves out what each gains by relaxing."]}}